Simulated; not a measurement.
{"formula": "Y2Si2O7", "space_group": "P2_1/c", "property": "point defect", "of": {"defect": "Cl on O's site", "site": ["O", "4e", 0.2946, 0.5513, 0.135]}, "method": {"name": "DD-RSH-CAM supercell at one k-point, with the atoms held where r²SCAN left them after a search in PBEsol, and corrected for its size", "program": "VASP 6.6.1, with our DFT code for the band gap and the permittivities, and pydefect 0.10.1 for the correction", "known_error": "Seventeen donors' levels were 0.19 eV from measured ones on average, but the six deeper than 0.1 eV were 0.4 off and the worst 1.7."}, "notes": ["Only the nearest neighbours are listed, so longer bonds may be left out.", "In our tests on nine oxides of Zn, Cd or main-group metals, DD-RSH-CAM's gap was always wider than the measured one, by 0.7 eV on average. So this gap may be too wide, and levels may lie nearer one edge or both than is given.", "The remaining notes are on the crystal's structure and ground state.", "The gap in r²SCAN is typically 20 to 30% too narrow, by our tests."], "caution": "Some of these results are doubtful; see the notes after them.", "structure": {"cell": {"a": 4.701, "b": 10.852, "c": 5.595, "beta": 96.09}, "sites": [["Y", "4e", 0.388, 0.1507, 0.5927], ["Si", "4e", 0.1405, 0.6118, 0.3566], ["O", "2a", 0, 0, 0], ["O", "4e", 0.1178, 0.2019, 0.2512], ["O", "4e", 0.2946, 0.5513, 0.135], ["O", "4e", 0.3771, 0.6823, 0.5399]], "relaxed_in": "r²SCAN", "starting_structure": "a calculated one from the Materials Project"}, "values": {"host_band_gap_eV": 8.74, "stable_charges": [1, -1], "transition_levels": [{"charges": "+1/-1", "above_valence_band_eV": 6.84, "below_conduction_band_eV": 1.9}]}, "ground_state": {"method": "r²SCAN", "program": "our DFT code", "energy_above_hull_meV_per_atom": 0, "magnetic_order": "none"}, "notes_on_the_results": {"notes": ["Charges from +1 to −1 were calculated, in a supercell of 88 atoms whose images lie 10.4 Å apart. There, at one mean-value k-point, away from Γ, VASP relaxed ten defect structures with PBEsol, and then, with r²SCAN, the best at each charge that the defect held. A relaxation stops, often at its first step in the second functional, once it is predicted to gain under 4 meV more in the first or 8 meV in the second, and that gain is counted. One that runs out of steps may have up to 50 meV left. The size correction (after Kumagai and Oba) uses a static permittivity of 8.5 to 10.3 by axis. Of three sites it is on the one that is lowest at a charge of +1, by 0.80 and 1.09 eV in PBEsol. Its other charges were started only there, and on another site its levels may differ. Of the four sites that O has, only three were calculated.", "VASP then ran DD-RSH-CAM on three of the defect's structures and on the perfect cell, with the atoms held. Those are the states that were stable in r²SCAN or might become so, and the hybrid hasn't tested any other charge. The valence-band top is the perfect cell's highest level, moved by r²SCAN's step from its k-point to the true top, and the gap of 8.7 eV is DD-RSH-CAM's by our DFT code. DD-RSH-CAM's share of exact exchange falls from 100% at short range to 32% at long range, which is the inverse of the crystal's electronic permittivity, and is half way between at 0.3 Å.", "As the Fermi level rises through the gap, the defect's charge goes from +1 to −1. (+1/−1) lies 6.84 eV above the valence-band top and 1.90 eV below the conduction-band bottom. It takes more than one electron at once (negative U), and there the charge 0 lies 0.58 eV higher.", "Counting from the valence-band top, the study from r²SCAN's energies, in HSE06's gap of 6.7 eV, has (+1/−1) at 5.20 eV. That puts (+1/−1) 1.53 eV below HSE06's conduction-band bottom.", "At a charge of +1, it has 3 Y at 2.58 to 2.97 Å, 5 O at 2.82 to 3.07 Å and 1 Si at 2.89 Å, where O had 1 Si at 1.64 Å, 2 Y at 2.25 to 2.33 Å and 4 O at 2.66 to 2.97 Å, and lies 0.5 Å off the site, and one Si atom has moved 1.3 Å away from the defect's site. At a charge of −1, it has 3 Y at 2.60 to 2.80 Å, 8 O at 2.82 to 3.15 Å and 1 Si at 3.15 Å, where O had 1 Si at 1.64 Å, 2 Y at 2.25 to 2.33 Å and 4 O at 2.65 to 2.97 Å (of which 1 Si is now 3.18 Å away), and lies 0.9 Å off the site, and one Si atom has moved 1.1 Å away from the defect's site.", "At a charge of −1, DD-RSH-CAM leaves a force of 0.8 eV/Å, net of any in the perfect cell, on an atom, so that state might gain up to some tenths of an eV by relaxing.", "At a charge of −1 at least one starting structure didn't settle, or rearranged the whole cell, and is left out.", "Another form of this crystal is 1 meV per atom lower, so this one may be unstable to a distortion that this supercell can't hold."]}, "run_times": {"this_property": ["Our DFT code, r²SCAN DFPT permittivity and Born charges with their ground state (22 atoms, 40 k-points, further k-points of its own for the field's response): 23 s on 4 vCPUs (AMD EPYC 9R45).", "Our DFT code, RPA@r²SCAN dielectric matrix at one q-point with its ground state (22 atoms, 3 k-points, 1,184 empty bands, 150 eV screening cutoff): 22 s on 16 vCPUs (AMD EPYC).", "Our DFT code, DD-RSH-CAM single point (22 atoms, 20 k-points): 45 s on 16 vCPUs (AMD EPYC).", "Our DFT code, DD-RSH-CAM's screened stand-in single point with band energies (22 atoms, 20 k-points, bands at 3 k-points): 97 s on 16 vCPUs (AMD EPYC).", "Our DFT code, r²SCAN single point (22 atoms, 40 k-points): 12 s on 4 vCPUs (Intel Xeon 6975P-C).", "Our DFT code, HSE06 single point with band energies (22 atoms, 20 k-points, bands at 3 k-points): 71 s on 16 vCPUs (AMD EPYC).", "Our DFT code, r²SCAN single point with band energies (22 atoms, 72 k-points, bands at 4 k-points): 15 s on 4 vCPUs (AMD EPYC).", "Our DFT code, r²SCAN DFPT Γ-point phonons, permittivity and Born charges with their ground state (22 atoms, 40 k-points, further k-points of its own for the field's response): 2.4 min on 4 vCPUs (Intel Xeon 6975P-C).", "pydefect, finite-size charge corrections, 11 runs: 2 to 3 s each on 4 vCPUs, summing to 27 s.", "Its runs, timed or not, include those on the perfect crystal, and the semilocal search for the defect's structures."]}}